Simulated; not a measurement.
{"title": "Inhibitor's displacement, on hydroxylated α-Al₂O₃(0001), with 15.3 bridging OH per nm²: first SiMe₃(NMe₂) binds at O–H and loses NMe₂ as HNMe₂; and in this step Hf(NMe₂)₄ displaces the grafted silyl group, which leaves with NMe₂", "sort": "inhibitor's displacement", "process": "Steps of this sort occur in area-selective deposition. These molecules and this surface are one of many combinations that were calculated for comparison, and need not be a working process.", "equation": "O–SiMe₃* + Hf(NMe₂)₄ → O–Hf(NMe₂)₃* + SiMe₃(NMe₂)", "notation": "A star marks what is bound to the surface. The atoms before a grafted atom count the surface's hydrogens that its ligands have taken, and it may be bonded to more. Me is methyl and NMe₂ is dimethylamido.", "surface": "hydroxylated α-Al₂O₃(0001), with 15.3 bridging OH per nm², carrying the product of O–H* + SiMe₃(NMe₂) → O–SiMe₃* + HNMe₂. Its Si atom is bonded to one O of the face's own", "molecules": ["SiMe₃(NMe₂), (dimethylamino)trimethylsilane (DMATMS)", "Hf(NMe₂)₄, tetrakis(dimethylamido)hafnium (TDMAH)"], "series": [{"series": "on several surfaces: first SiMe₃(NMe₂) binds at X–H and loses NMe₂ as HNMe₂; and in this step Hf(NMe₂)₄ displaces the grafted silyl group, which leaves with NMe₂", "what_changes": "the surface", "here": "hydroxylated α-Al₂O₃(0001), with 15.3 bridging OH per nm²"}], "method": {"slab": "The slab was cut from the bulk crystal, with 4 Al–O₃–Al layers, of which the lowest is held. Each outer Al was replaced by three H. Its back is bare and relaxed. The cell has r²SCAN+rVV10's own lattice constants. For this record DFT relaxed all but the 35 held atoms of the slab's 166 (Al₄₉SiC₃H₂₉O₈₄), in a periodic cell of 12.58 by 12.58 Å at 120° (1.37 nm²) that is 27.5 Å high.", "dft": "Plane-wave PAW DFT in our DFT code, with a cutoff of 540 eV (around which the plane waves fade out), the Γ point alone, Gaussian smearing of 0.01 eV and a dipole correction. Each gas is one molecule in a box, at the same cutoff. Structures were converged on r²SCAN+rVV10's own forces, to 0.03 eV/Å unless a doubt says otherwise, by our optimiser, in which a learned potential only chooses the next point. Each energy is then a single point with a search for lower electronic states, magnetic ones included. The values in HSE06-D3(BJ), rev-vdW-DF2, RPBE and ωB97M-V are such single points on r²SCAN+rVV10's structures, and not those methods' own minima or saddles. RPBE has no dispersion term, so can put a state that dispersion binds, as it does a large adsorbed molecule, far too high.", "search": "Paths were searched with the potential PET-MAD (PET-MAD-S 1.6, learned from r²SCAN without spin), with D3(BJ) added. From 2 choices of reacting atoms it relaxed 432 poses with the bonds half made, tried to climb from 84 of them to saddles, and drove the bonds from 78 other starts, and found 3 paths, repeats included. A second learned potential made 179 further searches for saddles and relaxed 200 poses of the adsorbed gas. 4 of the lowest paths were then tried in DFT. A path, or another reaction altogether, may exist.", "warnings": "The optimiser's points go through the program's interface for dynamics, which can warn of a trajectory's energy whenever the search jumps to an unrelated structure. A real change of electronic state at a given structure shows against its single point, and is then listed as a doubt."}, "known_errors": ["This sort of step hasn't been checked against measurements. Where 17 of our saddles' energies from the gas were set against experiments, mostly for small molecules on silicon and metals, r²SCAN+rVV10 was off by 0.38 eV on average (70% of their mean size), and too low in 16. On the same structures the error was 0.30 eV (55%) in rev-vdW-DF2, 0.28 eV (51%) in RPBE.", "In 97 random steps of this kind, searched with one potential, a second search with twice the tries found a path more than 0.1 eV lower, or one with no barrier, in 16, where barriers averaged 0.9 eV. Three slower ones hadn't ended, and neither search can find a mechanism that wasn't among its routes.", "On our structures, mostly of non-metals, VASP's single points repeated 133 of r²SCAN+rVV10's barriers to 0.008 eV on average (1% of their mean size), and 159 reaction energies to 0.012 eV (1%). A finer k-mesh moved such values by under 0.01 eV on average (under 1%), and by 0.17 eV at most.", "Energies are electronic ones, extrapolated to no smearing, with no zero-point, thermal or entropy terms and no spin–orbit coupling. They hold for this slab and coverage, and the slab's size wasn't varied for this case."], "doubts": ["Some of these results are doubtful; see the notes after them."], "reacting_bonds": {"where_the_product's_search_began": "across the silyl group's Si–O bond", "bonds_to_form": ["Hf167–O114", "Si154–N169"], "bonds_to_break": ["Si154–O114"], "bonds_free_to_break_or_stay": ["Hf167–N169"]}, "outcome": "No path for this step was found, so the barrier is unknown. One search ended thus: “The search hadn't ended after 540 DFT calculations.” The surface after the step is the product that the potential put first, relaxed by DFT. The lowest product found is another.", "values": [{"quantity": "barrier", "definition": "No path was found.", "eV": null}, {"quantity": "adsorption energy", "definition": "The energy of the adsorbed complex less that of the reactants apart. It's negative where the gas binds, before it reacts. Only places near the reacting sites were searched.", "eV": {"r²SCAN+rVV10": -1.06, "HSE06-D3(BJ)": -1.19, "rev-vdW-DF2": -0.88, "RPBE": 0.89, "ωB97M-V": -1.17}, "agreement": "The slab's 4 methods with dispersion agree on the sign, and span 0.31 eV, or 29% of r²SCAN+rVV10's value. RPBE, without dispersion, has the opposite sign to r²SCAN+rVV10."}, {"quantity": "reaction energy", "definition": "The energy of the products apart less that of the reactants apart. It's negative where the step releases energy.", "eV": {"r²SCAN+rVV10": -1.41, "HSE06-D3(BJ)": -1.51, "rev-vdW-DF2": -1.25, "RPBE": -0.31, "ωB97M-V": -1.54}, "agreement": "The slab's 4 methods with dispersion agree on the sign, and span 0.29 eV, or 21% of r²SCAN+rVV10's value. RPBE, without dispersion, has the same sign as r²SCAN+rVV10."}, {"quantity": "reaction energy to the lowest product found", "definition": "The same equation's energy, to the lowest product of a separate search over sites and conformers, which a learned potential proposed and DFT relaxed. No path to that product was calculated. This case's series take this value. Its route or site, before it relaxed: across the silyl group's Si–O bond. In it O114 is bonded to Al110, Al100 and Hf167; Hf167 is bonded to O114, N187, N196, N178, O121 and O128.", "eV": {"r²SCAN+rVV10": -1.47, "HSE06-D3(BJ)": -1.55, "rev-vdW-DF2": -1.3, "RPBE": -0.35, "ωB97M-V": -1.57}, "agreement": "The slab's 4 methods with dispersion agree on the sign, and span 0.27 eV, or 18% of r²SCAN+rVV10's value. RPBE, without dispersion, has the same sign as r²SCAN+rVV10."}], "states": {"about": "All of these are r²SCAN+rVV10's, unless a key names another method. An atom's number is its place in the cell, and a bonded neighbour is any atom within about 1.3 times the sum of the covalent radii, which at a saddle can be a mere contact. Energies count from the surface before the step, with any arriving gas far away. A slab's gap and edges are those of the whole thin slab at its k-points, surface states and underside included, so they aren't the material's own. Where a molecule has no bound empty level, its LUMO is a state of its box. The dipole is the whole cell's, and is positive where its positive end is on top.", "in_order": [{"state": "the surface before the step", "is": "a minimum", "lengths_Å": {"Si154–O114": 1.65}, "bonded_neighbours_Å": {"O114": "Si154 1.65, Al110 1.85, Al100 2.07", "Si154": "O114 1.65, C163 1.88, C159 1.88, C155 1.89"}, "bader_charges_e": {"O114": -1.7, "Si154": 3.05}, "gap_eV": {"r²SCAN+rVV10": 5.03, "HSE06-D3(BJ)": 5.72}, "band_edges_from_the_vacuum_eV": {"r²SCAN+rVV10": {"highest_filled": -5.69, "lowest_empty": -0.66}, "HSE06-D3(BJ)": {"highest_filled": -6.45, "lowest_empty": -0.73}}, "dipole_e_Å": 0.74}, {"state": "the arriving gas", "is": "a molecule of HfC₈H₂₄N₄", "lengths_Å": {"Hf167–N169": 2.03}, "bonded_neighbours_Å": {"Hf167": "N169 2.03, N187 2.03, N196 2.04, N178 2.04", "N169": "C170 1.44, C168 1.45, Hf167 2.03"}, "bader_charges_e": {"Hf167": 2.4, "N169": -1.27}, "homo_lumo_gap_eV": {"r²SCAN+rVV10": 4.44, "HSE06-D3(BJ)": 4.79}}, {"state": "the adsorbed complex", "is": "a minimum off the path, the lowest that was found with the gas whole, which may lie at another site", "energy_eV": -1.06, "lengths_Å": {"Hf167–N169": 2.07, "N169–H144": 2.21, "C186–H145": 2.35}, "bonded_neighbours_Å": {"H144": "O125 0.97", "H145": "O126 0.96", "Hf167": "N187 2.02, N178 2.02, N196 2.06, N169 2.07, C186 2.84", "N169": "C170 1.45, C168 1.46, Hf167 2.07", "C186": "H189 1.10, H191 1.10, H190 1.10, N187 1.45, Hf167 2.84"}, "bader_charges_e": {"H144": 0.58, "H145": 0.57, "Hf167": 2.4, "N169": -1.27, "C186": 0.35, "sum over the atoms from the gas": 0.02}, "gap_eV": {"r²SCAN+rVV10": 4.04, "HSE06-D3(BJ)": 4.58}, "dipole_e_Å": 0.81}, {"state": "the surface after the step", "is": "a minimum", "lengths_Å": {"Hf167–O114": 2.05}, "bonded_neighbours_Å": {"O114": "Al110 1.79, Al100 1.90, Hf167 2.05", "Hf167": "O114 2.05, O128 2.34, O121 2.36, N187 2.06, N178 2.10, N196 2.12"}, "bader_charges_e": {"O114": -1.56, "Hf167": 2.59}, "gap_eV": {"r²SCAN+rVV10": 3.33, "HSE06-D3(BJ)": 3.93}, "band_edges_from_the_vacuum_eV": {"r²SCAN+rVV10": {"highest_filled": -4.31, "lowest_empty": -0.98}, "HSE06-D3(BJ)": {"highest_filled": -4.91, "lowest_empty": -0.99}}, "dipole_e_Å": 0.34, "other_bonds_since_the_reactants": "O121–Hf167 and O128–Hf167 formed"}, {"state": "the leaving gas", "is": "a molecule of SiC₅H₁₅N", "lengths_Å": {"Si154–N169": 1.73}, "bonded_neighbours_Å": {"Si154": "N169 1.73, C163 1.87, C159 1.87, C155 1.88", "N169": "C170 1.45, C168 1.45, Si154 1.73"}, "bader_charges_e": {"Si154": 3.02, "N169": -1.51}, "homo_lumo_gap_eV": {"r²SCAN+rVV10": 4.75, "HSE06-D3(BJ)": 5.11}}]}, "structures": {"about": "Positions in Å of the reacting groups and the atoms that hold them, with the vacuum along +z. The slab is periodic in its plane, so two bonded atoms may be printed a cell apart. The minima and saddles are r²SCAN+rVV10's.", "the surface before the step": "Al100 1.81 5.17 11.42; Al110 2.67 7.78 11.76; O114 1.63 6.68 12.82; O121 0.63 4.20 12.52; O128 3.18 4.63 12.62; Si154 1.65 6.67 14.47; C155 1.04 5.09 15.28; H156 1.64 4.20 15.06; H157 1.12 5.25 16.36; H158 -0.02 4.87 15.08; C159 3.34 6.95 15.27; H160 3.71 7.96 15.10; H161 4.09 6.22 14.96; H162 3.21 6.85 16.35; C163 0.57 7.98 15.26; H164 -0.49 7.88 15.00; H165 0.91 8.99 15.03; H166 0.64 7.87 16.35", "the surface after the step": "Al100 1.80 5.26 11.32; Al110 2.64 7.78 11.77; O114 1.59 6.61 12.63; O121 0.69 4.33 12.68; O128 3.24 4.65 12.67; Hf167 1.86 5.53 14.35; C177 3.52 7.73 15.74; N178 3.60 6.42 15.12; C179 4.81 5.75 15.53; H180 2.63 8.26 15.41; H181 3.49 7.66 16.84; H182 4.39 8.35 15.49; H183 4.90 4.77 15.05; H184 4.85 5.58 16.62; H185 5.71 6.33 15.26; C186 0.74 6.12 17.05; N187 0.52 6.41 15.65; C188 -0.52 7.39 15.52; H189 1.55 5.40 17.18; H190 -0.16 5.69 17.52; H191 1.00 7.03 17.62; H192 -0.76 7.55 14.47; H193 -1.45 7.07 16.03; H194 -0.24 8.36 15.97; C195 0.56 3.08 15.69; N196 1.83 3.62 15.27; C197 2.88 2.72 15.64; H198 0.52 2.89 16.78; H199 -0.26 3.78 15.46; H200 0.32 2.12 15.19; H201 3.85 3.03 15.23; H202 3.01 2.63 16.74; H203 2.70 1.68 15.30"}, "notes_on_the_results": {"doubts": ["In the adsorbed complex the molecule comes within 2.5 Å of its periodic image, so the values are those of a crowded layer."]}, "run_times": ["search for the lowest product with the learned potential PET-MAD and D3(BJ), 2 runs (176 to 203 atoms): 806 to 1,554 s each on 16 vCPUs (AMD EPYC).", "first guesses at the step's saddles with the learned potential PET-MAD and D3(BJ), 3 runs (176 to 203 atoms): 405 to 2,003 s each on 16 vCPUs (AMD EPYC, Intel Xeon).", "relaxations with a learned potential, and not DFT, 4 runs (166 to 203 atoms): 24 to 59 s each on one shared H100.", "checks of the proposed structures with the learned potential PET-MAD and D3(BJ), 4 runs (176 to 203 atoms): 102 to 869 s each on 8 vCPUs (AMD EPYC, Intel Xeon).", "r²SCAN+rVV10 relaxation in our DFT code, with the learned potential PET-MAD choosing the steps, 18 runs (154 to 203 atoms): 35 to 372 s each on 16 vCPUs (AMD EPYC, Intel Xeon).", "r²SCAN+rVV10 single point in our DFT code, with a search for lower electronic states, 18 runs (154 to 203 atoms): 46 to 428 s each on 16 vCPUs (AMD EPYC, AMD EPYC 9R45, Intel Xeon, Intel Xeon 6975P-C, Intel Xeon Platinum 8488C).", "r²SCAN+rVV10 relaxation of a molecule in our DFT code, with the learned potential PET-MAD choosing the steps, 2 runs (22 atoms): 37 to 70 s each on 8 vCPUs (AMD EPYC, Intel Xeon).", "r²SCAN+rVV10 single point of a molecule in our DFT code, with a search for lower electronic states, 2 runs (22 atoms): 52 to 56 s each on 8 vCPUs (AMD EPYC, Intel Xeon).", "search for the step's paths with the learned potential PET-MAD and D3(BJ) (203 atoms): 39,878 s on 16 vCPUs (AMD EPYC).", "searches for saddles and their ends with a learned potential, and not DFT, 6 runs (203 atoms): 46 to 995 s each on one shared H100.", "turning groups about their bonds, with no energies, 2 runs: 4 s each on 4 vCPUs (AMD EPYC).", "r²SCAN+rVV10 relaxation of a molecule in our DFT code, with the learned potential PET-MAD choosing the steps (37 atoms): 97 s on 16 vCPUs (AMD EPYC).", "r²SCAN+rVV10 single point of a molecule in our DFT code, with a search for lower electronic states (37 atoms): 53 s on 16 vCPUs (AMD EPYC).", "r²SCAN+rVV10 search for saddles and their ends in our DFT code, with the learned potential PET-MAD choosing the steps, 2 runs (203 atoms): 10,591 to 13,060 s each on 16 vCPUs (AMD EPYC).", "rev-vdW-DF2 single point in our DFT code, with a search for lower electronic states, 5 runs (166 to 203 atoms): 51 to 201 s each on 16 vCPUs (AMD EPYC, Intel Xeon).", "RPBE single point in our DFT code, with a search for lower electronic states, 5 runs (166 to 203 atoms): 77 to 103 s each on 16 vCPUs (AMD EPYC, Intel Xeon).", "HSE06-D3(BJ) single point in our DFT code, with a search for lower electronic states, 5 runs (166 to 203 atoms): 16 to 18 s each on one H100.", "ωB97M-V single point in our DFT code, with a search for lower electronic states, 5 runs (166 to 203 atoms): 27 to 29 s each on one H100.", "rev-vdW-DF2 single point of a molecule in our DFT code, with a search for lower electronic states (37 atoms): 39 s on 16 vCPUs (AMD EPYC).", "RPBE single point of a molecule in our DFT code, with a search for lower electronic states (37 atoms): 22 s on 16 vCPUs (AMD EPYC).", "HSE06-D3(BJ) single point of a molecule in our DFT code, with a search for lower electronic states (37 atoms): 14 s on one H200.", "ωB97M-V single point of a molecule in our DFT code, with a search for lower electronic states (37 atoms): 29 s on one H200.", "rev-vdW-DF2 single point of a molecule in our DFT code, with a search for lower electronic states (22 atoms): 72 s on 8 vCPUs (Intel Xeon).", "RPBE single point of a molecule in our DFT code, with a search for lower electronic states (22 atoms): 42 s on 8 vCPUs (Intel Xeon).", "HSE06-D3(BJ) single point of a molecule in our DFT code, with a search for lower electronic states (22 atoms): 12 s on one H100.", "ωB97M-V single point of a molecule in our DFT code, with a search for lower electronic states (22 atoms): 16 s on one H100.", "r²SCAN+rVV10 force constants by finite differences in our DFT code, 5 runs (37 to 203 atoms): 379 to 1,244 s each on 16 vCPUs (AMD EPYC, Intel Xeon, Intel Xeon Platinum 8488C).", "r²SCAN+rVV10 force constants by finite differences in our DFT code (22 atoms): 288 s on 8 vCPUs (AMD EPYC).", "search for the step's paths with the learned potential PET-MAD and D3(BJ) (203 atoms): 42,075 s on 32 vCPUs (AMD EPYC)."]}